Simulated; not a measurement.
{"material": "amorphous SiO₂/largely crystalline HfO₂ with an oxide layer of 75% Ga and 25% Sm", "family": "dipole layers between amorphous silica and largely crystalline hafnia", "design": {"dopant": "Ga", "codopant": "Sm", "share": 25}, "added_cations_1e14_per_cm2": {"Ga": 5.44, "Sm": 1.81}, "method": "Learned potentials made this structure. NEP89 quenched the two films, and PET-MAD relaxed them, and then, with every mass set to 25 u, melted the middle of the stack at 5000 K, held it at 3200 K for 4.5 ps, cooled it to 1400 K in 9 ps and then to 100 K, and relaxed it. r²SCAN in our DFT code at 500 eV (PAW, Γ point, dipole correction) then relaxed it for up to 12 steps, towards 0.12 eV/Å. Atoms tagged 0 stayed where the potentials put them, and those tagged 2 moved as one body. The undoped stacks' and crystalline oxides' values were calculated beforehand in our DFT code, with the same PAW files. A threshold shift is the vacuum step of a blank, which is the same stack with a layer of HfO₂, less this stack's. The learned potential is poor for open 4f shells, so it melted Y in place of Sm, and only the DFT relaxation tells the two apart. There Sm is trivalent, with its 4f electrons held in the core, so their levels are left out of the gap.", "check_against_measurements": "This method missed its check: for six elements, differences between mean shifts were 0.32 V off, where 0.25 was allowed and predicting no change gives 0.44. That supports a large change's direction, and not its size. The other quantities are unchecked. No measured shift was compared for Ga. No measured shift was compared for Sm.", "limits": "There is no silicon channel, gate metal or fixed charge, and the layer was put at the interface by hand. The potentials have no explicit long-range electrostatics. PET-MAD's energies favour large dipoles more than r²SCAN's do, so it probably exaggerates differences between layers. The slab's free faces can set its gap. The melt's height is fixed by an assumed volume for each oxide, which the added thickness mostly repeats.", "note": "This is one small glass. Its step scatters from glass to glass by 0.6 to 1.2 V, depending on the layer, so only the mean of many is a prediction. A state's shares are as our DFT code divides it among the atoms, and another division would give other shares.", "caution": "Some of these results are doubtful; see the notes after them.", "zero_of_the_shifts": "The blank only adds HfO₂ to HfO₂, which should shift nothing, yet its vacuum step lies 0.26 ± 0.05 V from that of the stack with no layer, for an unknown cause. So the zero of these shifts is unsure by about that much, and those from the blank were mostly more negative than the measured ones. This layer's mean shift is negative from the blank and positive from the stack with no layer, so the calculation doesn't show which way it moves a threshold.", "threshold_shift_of_all_cells_V": {"mean": -0.118, "standard_error": 0.086, "cells": 127, "mean_from_the_stack_with_no_layer": 0.145}, "r2SCAN": {"vacuum_step_hafnia_less_silica_eV": -1.746, "slab_gap_eV": 4.023, "highest_filled_state_shares": {"Si": 0.03, "O": 0.95, "Hf": 0.0, "Ga": 0.01, "Sm": 0.01}, "lowest_empty_state_shares": {"Si": 0.03, "O": 0.57, "Hf": 0.18, "Ga": 0.21, "Sm": 0.02}, "threshold_shift_V": 0.35, "largest_force_left_eV_per_angstrom": 0.093, "dopants": {"Ga": {"effective_coordination_number": 4.06, "oxygen_bond_angstrom": 1.866, "share_of_its_oxygens_on_Si": 0.4, "share_of_its_oxygens_on_Hf": 0.5}, "Sm": {"effective_coordination_number": 5.08, "oxygen_bond_angstrom": 2.311, "share_of_its_oxygens_on_Si": 0.7, "share_of_its_oxygens_on_Hf": 0.3}}, "Si_O_Si_bridges": 41, "oxygens_on_one_Si": 14, "O_O_bonds": 0}, "structure_from_the_learned_potentials": {"cell_angstrom": [10.5, 10.5, 29.0], "elements": "Si O O Si O O O O O O O O O O Si O O O O Si O Si O Si O O O Si O O Si O Si Si O O O O O Si O O Si Si Si Si Si O O O O O O Si Si O O O Si Si Si Si O O O O O O Si Si O O O O Hf O O Hf Hf O O Hf O O O O O Hf Hf O O Hf Hf O O Hf O O O O O Hf O O O Hf Hf Hf O O Hf O O O Hf O O O O O O O O Hf O Hf Hf Hf Hf O O O O O O O O Hf Hf Hf Hf O O O Ga Sm O O Ga Ga O O O Ga O O O O Ga Ga Sm O O O", "tags": "10011111001101001000000010101101100110010001010000011001001111001111100122122122222111111222112121112121222112121222112211221121211122121222111111111111111111111111", "positions_angstrom": [[5.848, 5.719, 9.945], [6.033, 1.217, 6.433], [3.886, 8.082, 8.749], [3.445, 4.909, 11.801], [2.766, 1.413, 12.949], [1.104, 8.576, 17.645], [9.81, 0.492, 10.136], [6.974, 4.74, 10.54], [4.447, 2.524, 8.159], [1.002, 2.716, 5.396], [4.103, 3.448, 11.943], [7.816, 2.642, 11.84], [8.086, 0.843, 8.119], [1.666, 8.036, 9.991], [3.244, 1.565, 8.689], [6.092, 9.52, 7.965], [1.863, 4.825, 11.409], [9.304, 9.105, 8.168], [6.905, 5.936, 6.161], [1.547, 9.244, 6.0], [5.449, 5.414, 8.412], [9.769, 4.477, 8.629], [0.288, 3.91, 7.528], [2.596, 6.413, 6.123], [8.291, 5.28, 17.875], [10.462, 9.365, 5.721], [7.81, 9.532, 10.209], [6.982, 0.121, 7.135], [3.473, 5.528, 13.315], [4.437, 5.734, 10.81], [2.14, 1.703, 6.011], [9.493, 4.746, 11.76], [6.664, 8.573, 10.761], [4.805, 9.402, 8.936], [7.857, 9.764, 6.067], [8.988, 3.425, 9.551], [2.619, 8.303, 12.603], [8.753, 5.523, 7.938], [1.642, 5.239, 5.525], [3.782, 1.88, 11.754], [5.622, 3.816, 6.26], [9.032, 7.354, 6.104], [8.516, 5.862, 6.374], [10.062, 1.253, 15.746], [4.952, 2.414, 6.609], [10.133, 0.416, 11.736], [9.152, 8.893, 6.532], [4.192, 6.049, 6.103], [2.104, 0.169, 5.459], [2.278, 7.878, 5.418], [9.487, 4.816, 5.514], [3.05, 1.765, 10.288], [0.658, 9.66, 11.865], [5.515, 5.344, 6.776], [2.284, 7.912, 8.5], [5.276, 9.389, 10.483], [2.138, 6.531, 7.678], [2.01, 1.713, 7.647], [8.778, 10.273, 9.161], [1.342, 8.242, 11.568], [0.351, 5.466, 11.197], [8.295, 3.875, 10.98], [3.814, 0.082, 8.527], [1.738, 9.137, 7.603], [0.163, 5.454, 9.598], [0.167, 1.895, 12.019], [6.528, 7.188, 9.959], [5.065, 0.993, 12.179], [1.168, 9.32, 16.163], [0.465, 4.179, 5.938], [3.65, 2.209, 5.661], [0.412, 6.945, 11.913], [7.257, 10.108, 23.538], [2.009, 3.097, 23.555], [6.991, 8.683, 19.395], [2.009, 10.102, 23.543], [4.452, 6.594, 23.604], [9.867, 9.911, 18.573], [5.881, 3.097, 22.064], [9.696, 3.101, 23.601], [7.256, 3.104, 23.531], [0.636, 10.102, 22.071], [9.698, 6.604, 23.595], [8.445, 10.01, 20.001], [4.788, 1.64, 17.612], [5.845, 10.345, 19.981], [2.612, 9.52, 15.53], [4.175, 1.249, 19.599], [6.943, 4.66, 19.43], [2.009, 6.604, 23.553], [4.452, 3.092, 23.599], [0.638, 3.103, 22.08], [9.442, 3.41, 18.086], [7.18, 10.484, 17.862], [10.021, 4.852, 21.786], [6.506, 7.154, 13.84], [2.045, 8.35, 21.591], [9.522, 1.398, 18.65], [3.451, 6.923, 18.82], [8.014, 7.959, 15.014], [7.293, 8.351, 21.586], [7.733, 6.974, 16.867], [10.02, 8.353, 21.78], [3.268, 3.057, 19.335], [2.048, 4.854, 21.598], [8.551, 8.352, 23.168], [3.301, 1.344, 23.176], [2.154, 8.411, 19.437], [3.06, 6.49, 15.626], [7.295, 4.86, 21.582], [4.455, 6.382, 17.212], [4.452, 10.094, 23.602], [5.352, 4.807, 18.105], [9.698, 10.102, 23.594], [8.548, 1.352, 23.165], [7.292, 1.353, 21.58], [1.447, 3.818, 14.398], [6.058, 7.751, 17.629], [10.02, 1.355, 21.781], [4.765, 1.345, 21.78], [3.27, 10.072, 19.294], [0.693, 9.817, 19.962], [4.77, 4.848, 21.789], [3.3, 8.344, 23.177], [6.232, 6.001, 15.788], [2.162, 4.961, 19.358], [8.548, 4.852, 23.168], [7.603, 1.404, 19.484], [5.882, 10.098, 22.069], [8.457, 3.35, 19.874], [6.389, 5.29, 13.33], [6.484, 6.64, 19.944], [2.045, 1.357, 21.592], [4.768, 8.346, 21.786], [9.941, 2.737, 16.278], [7.258, 6.603, 23.547], [5.921, 2.839, 19.979], [0.639, 6.603, 22.076], [5.887, 6.598, 22.074], [3.304, 4.845, 23.182], [6.548, 1.25, 16.472], [0.332, 0.182, 16.792], [4.817, 8.098, 14.15], [0.57, 3.948, 19.091], [1.202, 2.32, 13.446], [3.934, 10.195, 13.92], [8.595, 0.507, 15.432], [0.492, 1.003, 14.491], [3.211, 7.239, 13.953], [2.828, 4.646, 15.107], [8.906, 10.401, 12.799], [6.93, 2.717, 14.932], [8.652, 8.203, 18.169], [9.127, 9.431, 14.417], [6.944, 8.302, 12.311], [5.753, 0.295, 14.877], [4.418, 3.81, 15.606], [1.097, 6.623, 19.943], [6.061, 4.287, 14.811], [4.18, 3.415, 17.586], [7.046, 1.303, 13.198], [7.383, 2.665, 17.723], [0.118, 8.664, 15.112], [2.836, 4.759, 17.383]]}, "structure_after_r2SCAN": {"cell_angstrom": [10.5, 10.5, 29.0], "elements": "Si O O Si O O O O O O O O O O Si O O O O Si O Si O Si O O O Si O O Si O Si Si O O O O O Si O O Si Si Si Si Si O O O O O O Si Si O O O Si Si Si Si O O O O O O Si Si O O O O Hf O O Hf Hf O O Hf O O O O O Hf Hf O O Hf Hf O O Hf O O O O O Hf O O O Hf Hf Hf O O Hf O O O Hf O O O O O O O O Hf O Hf Hf Hf Hf O O O O O O O O Hf Hf Hf Hf O O O Ga Sm O O Ga Ga O O O Ga O O O O Ga Ga Sm O O O", "tags": "10011111001101001000000010101101100110010001010000011001001111001111100122122122222111111222112121112121222112121222112211221121211122121222111111111111111111111111", "positions_angstrom": [[5.876, 5.746, 9.932], [6.033, 1.217, 6.433], [3.886, 8.082, 8.749], [3.479, 4.937, 11.758], [2.691, 1.621, 12.947], [0.843, 8.566, 17.642], [9.851, 0.468, 10.106], [7.0, 4.769, 10.532], [4.447, 2.524, 8.159], [1.002, 2.716, 5.396], [4.153, 3.482, 11.798], [7.803, 2.652, 11.82], [8.086, 0.843, 8.119], [1.658, 8.022, 9.984], [3.244, 1.565, 8.689], [6.092, 9.52, 7.965], [1.886, 4.874, 11.383], [9.304, 9.105, 8.168], [6.905, 5.936, 6.161], [1.547, 9.244, 6.0], [5.449, 5.414, 8.412], [9.769, 4.477, 8.629], [0.288, 3.91, 7.528], [2.596, 6.413, 6.123], [8.094, 5.305, 17.85], [10.462, 9.365, 5.721], [7.808, 9.569, 10.214], [6.982, 0.121, 7.135], [3.507, 5.473, 13.294], [4.472, 5.808, 10.805], [2.14, 1.703, 6.011], [9.518, 4.722, 11.764], [6.674, 8.59, 10.752], [4.805, 9.402, 8.936], [7.857, 9.764, 6.067], [8.992, 3.418, 9.545], [2.589, 8.258, 12.596], [8.753, 5.523, 7.938], [1.642, 5.239, 5.525], [3.714, 1.939, 11.717], [5.622, 3.816, 6.26], [9.032, 7.354, 6.104], [8.516, 5.862, 6.374], [9.928, 1.262, 15.675], [4.952, 2.414, 6.609], [10.154, 0.409, 11.706], [9.152, 8.893, 6.532], [4.192, 6.049, 6.103], [2.104, 0.169, 5.459], [2.278, 7.878, 5.418], [9.487, 4.816, 5.514], [2.969, 1.774, 10.268], [0.74, 9.701, 11.846], [5.515, 5.344, 6.776], [2.284, 7.912, 8.5], [5.277, 9.382, 10.481], [2.138, 6.531, 7.678], [2.01, 1.713, 7.647], [8.786, 10.278, 9.151], [1.326, 8.238, 11.551], [0.354, 5.475, 11.187], [8.305, 3.881, 10.971], [3.814, 0.082, 8.527], [1.738, 9.137, 7.603], [0.158, 5.457, 9.594], [0.106, 1.908, 12.007], [6.578, 7.208, 9.944], [4.936, 0.982, 12.136], [1.014, 9.328, 16.186], [0.465, 4.179, 5.938], [3.65, 2.209, 5.661], [0.362, 6.964, 11.888], [7.02, 10.134, 23.489], [1.773, 3.123, 23.506], [6.778, 8.714, 19.35], [1.773, 10.128, 23.494], [4.216, 6.62, 23.555], [9.633, 9.94, 18.535], [5.645, 3.123, 22.015], [9.46, 3.127, 23.552], [7.02, 3.13, 23.482], [0.4, 10.128, 22.022], [9.462, 6.63, 23.546], [8.224, 10.041, 19.975], [4.578, 1.658, 17.585], [5.622, 10.385, 19.915], [2.499, 9.579, 15.705], [3.945, 1.273, 19.558], [6.735, 4.677, 19.382], [1.772, 6.63, 23.505], [4.216, 3.118, 23.55], [0.402, 3.129, 22.031], [9.223, 3.424, 18.03], [7.034, 10.535, 17.803], [9.785, 4.878, 21.737], [6.442, 7.162, 13.809], [1.809, 8.376, 21.542], [9.319, 1.434, 18.625], [3.2, 6.932, 18.731], [7.946, 7.936, 15.005], [7.057, 8.377, 21.537], [7.575, 6.986, 16.836], [9.783, 8.379, 21.731], [3.055, 3.105, 19.304], [1.812, 4.88, 21.549], [8.315, 8.378, 23.119], [3.064, 1.37, 23.128], [1.923, 8.427, 19.403], [2.945, 6.53, 15.597], [7.058, 4.886, 21.533], [4.323, 6.452, 17.166], [4.216, 10.12, 23.553], [5.111, 4.849, 18.092], [9.462, 10.128, 23.545], [8.312, 1.378, 23.116], [7.056, 1.379, 21.531], [1.266, 3.976, 14.339], [5.874, 7.797, 17.572], [9.784, 1.381, 21.732], [4.529, 1.371, 21.731], [3.041, 10.092, 19.28], [0.462, 9.834, 19.923], [4.534, 4.874, 21.74], [3.064, 8.37, 23.128], [6.08, 6.015, 15.769], [1.95, 5.006, 19.294], [8.312, 4.878, 23.12], [7.403, 1.44, 19.454], [5.646, 10.124, 22.02], [8.256, 3.376, 19.84], [6.359, 5.301, 13.317], [6.248, 6.664, 19.89], [1.808, 1.383, 21.543], [4.532, 8.372, 21.737], [9.728, 2.732, 16.232], [7.022, 6.629, 23.499], [5.7, 2.864, 19.935], [0.403, 6.629, 22.028], [5.651, 6.624, 22.025], [3.068, 4.871, 23.133], [6.321, 1.298, 16.445], [0.118, 0.178, 16.756], [4.757, 8.089, 14.14], [0.356, 4.015, 19.0], [1.087, 2.444, 13.426], [3.698, 10.222, 13.923], [8.493, 0.497, 15.285], [0.496, 1.103, 14.52], [3.208, 7.155, 13.892], [2.606, 4.665, 15.252], [8.94, 10.34, 12.73], [6.742, 2.712, 14.904], [8.436, 8.22, 18.158], [9.06, 9.39, 14.352], [6.928, 8.345, 12.316], [5.577, 0.282, 14.898], [4.261, 3.832, 15.593], [0.874, 6.643, 19.91], [5.891, 4.297, 14.76], [3.983, 3.438, 17.556], [6.975, 1.224, 13.142], [7.157, 2.729, 17.707], [0.071, 8.68, 15.038], [2.582, 4.719, 17.279]]}, "notes_on_the_results": {"known_limit": "Where our DFT code holds a lanthanide's 4f shell in the core, it uses pslibrary's PAW files with an added f projector. That projector was set by agreement with VASP, so a repeat in VASP isn't wholly independent. "}, "run_times": ["melt and quench of 2 cells with the learned potential PET-MAD, 64 runs (164 atoms): 2,119 to 5,181 s each on 4 vCPUs (AMD EPYC, Intel Xeon).", "r²SCAN relaxation in our DFT code, 128 runs (164 atoms): 123 to 855 s each on 16 vCPUs (AMD EPYC, Intel Xeon).", "HSE06 single point in our DFT code, 4 runs (164 atoms): 440 to 937 s each on 16 vCPUs (AMD EPYC, Intel Xeon)."]}